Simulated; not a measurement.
{"material": "amorphous W₆₃Mo₃₇", "family": "amorphous metals", "design": {"base": "W", "second": "Mo", "second_percent": 37, "third": null, "third_percent": 0, "fourth": null, "fourth_percent": 0}, "nominal_atomic_percent": {"Mo": 37.0, "W": 63.0}, "method": "One cell of this glass, which learned potentials quenched from the melt and DFT then relaxed. One cell's values scatter about the glass's. So fast a quench leaves more disorder than a real glass has, and the composition may really crystallise or unmix. VASP then calculated the cells in r²SCAN at one k-point, without spin. A cell counts as relaxed if no force is over 0.15 eV/Å. For the moduli, our DFT code relaxed the atoms of this cell further, to a tolerance of 0.01 eV/Å, in r²SCAN at one k-point, at VASP's volume and with spin treated as in VASP. No atom moved by more than 0.03 Å. Our DFT code then relaxed the atoms again under each of six strains, at ±1%. A cell gives no moduli if an atom then moves by over 0.15 Å. One k-point is coarse for a metal, so a finer mesh could move the moduli either way. The moduli are Voigt's averages, an upper bound. Neighbours are counted within the mean of their solid-angle shells, and their means are over the atoms. The mean bond length averages each kind of bond's median. The formation energy is from the elements' crystals and molecules, whose runs had their own cutoff and k-meshes, with no correction.", "check_against_measurements": {"summary": "Against measurements on amorphous metals, this method's mean error, and its root-mean-square error in a change, were: density 3% high and 9% (31 cases); Young's modulus 9% low and 17% (58 cases, and 2 with no value). Over amorphous materials of all sorts, they were 1% high and 2% for 50 bond lengths, and 1% high and 13% for 53 coordination numbers. No formation energy or thermal conductivity was compared. Magnetisations were compared almost only for alloys rich in Fe, Co and Ni. The spins start parallel, so a dilute alloy can keep a moment here and really be no ferromagnet, as Co₄₅Y₅₅ did, with 0.12 T. Moduli for which DFT relaxed the atoms under strain, as here, weren't compared with measurements. In those that were, a learned potential proposed how the atoms shift, which relaxes them less fully, and so gives stiffer values. So this record's method is probably further below measured moduli, on average, than that comparison shows.", "properties": {"density": {"bar": "missed, with an error in a change of 9%, against a bar of 5.5% and 80% for predicting no change", "least_change_taken_as_resolved": "10%"}, "Young's modulus": {"bar": "unchecked", "least_change_taken_as_resolved": "22%"}}}, "atoms_in_the_cell": {"Mo": 37, "W": 63}, "density_g_per_cm3": 15.391, "youngs_modulus_gpa": 173.113, "mean_coordination": 12.92, "mean_bond_length_angstrom": 2.89, "formation_energy_ev_per_atom": 0.387, "bulk_modulus_gpa": 266.478, "shear_modulus_gpa": 62.193, "failures": [], "structure_from_the_learned_potential": {"cubic_cell_side_angstrom": 11.774, "positions_angstrom": {"Mo": [[5.471, 6.078, 9.561], [10.148, 6.115, 4.163], [7.613, 0.482, 6.787], [10.367, 2.87, 0.967], [1.021, 4.743, 4.241], [10.835, 5.013, 10.907], [6.27, 10.078, 5.711], [5.178, 1.682, 8.325], [7.942, 7.848, 5.107], [8.358, 4.375, 0.783], [4.431, 9.103, 10.051], [2.142, 1.69, 8.353], [0.426, 1.978, 6.134], [3.77, 10.804, 7.884], [5.398, 7.167, 5.115], [0.41, 1.898, 10.859], [6.249, 8.972, 3.31], [7.413, 6.62, 7.708], [4.993, 0.506, 5.983], [7.389, 1.176, 9.763], [2.085, 11.319, 10.415], [0.592, 7.705, 2.838], [7.822, 1.847, 0.98], [9.346, 2.176, 7.693], [7.214, 8.329, 9.856], [4.803, 11.194, 3.312], [11.4, 10.377, 10.687], [11.334, 9.118, 7.835], [3.344, 2.367, 10.821], [7.886, 5.403, 10.16], [11.246, 2.882, 3.461], [3.612, 5.002, 11.401], [3.03, 6.518, 9.206], [0.408, 6.933, 5.82], [8.76, 3.616, 3.4], [2.517, 7.997, 7.226], [6.066, 3.212, 10.993]], "W": [[3.532, 8.46, 2.813], [7.623, 10.835, 1.933], [9.369, 1.766, 5.197], [10.831, 10.207, 2.144], [3.989, 4.417, 4.398], [0.21, 6.224, 8.535], [4.417, 10.242, 0.835], [0.287, 0.671, 1.496], [8.996, 9.461, 11.747], [9.628, 0.286, 11.601], [1.693, 9.495, 0.613], [3.66, 7.521, 0.205], [7.853, 4.968, 5.655], [1.261, 3.534, 1.036], [11.621, 0.032, 4.313], [3.348, 2.727, 6.224], [1.235, 6.437, 11.61], [7.03, 1.025, 3.787], [2.781, 6.78, 4.829], [10.46, 8.932, 4.944], [6.108, 5.694, 0.359], [6.281, 10.714, 8.476], [9.611, 0.882, 2.655], [11.565, 3.313, 8.512], [10.802, 4.351, 6.077], [9.866, 6.947, 6.726], [5.283, 8.245, 7.63], [11.286, 0.572, 8.859], [10.277, 11.38, 6.611], [2.086, 10.74, 2.894], [4.419, 1.903, 3.68], [1.903, 4.759, 7.013], [11.142, 8.025, 0.301], [4.958, 6.192, 2.637], [7.598, 6.24, 2.939], [1.588, 4.245, 9.946], [6.356, 8.341, 0.789], [4.05, 3.912, 8.789], [9.44, 4.927, 8.287], [1.893, 2.172, 3.443], [3.782, 9.576, 5.291], [5.439, 1.133, 1.129], [1.226, 9.328, 4.94], [2.836, 0.796, 1.1], [2.509, 0.257, 5.284], [6.336, 3.668, 2.617], [9.193, 8.256, 2.559], [6.928, 3.705, 8.246], [4.591, 0.193, 10.412], [9.024, 10.785, 9.177], [4.789, 5.41, 6.842], [10.905, 5.522, 1.832], [6.842, 10.793, 11.189], [3.949, 3.49, 1.631], [8.679, 10.702, 4.408], [8.399, 9.278, 7.222], [1.402, 8.603, 9.79], [9.825, 7.687, 9.513], [8.721, 6.868, 0.314], [9.267, 2.845, 10.261], [6.341, 2.884, 5.699], [2.327, 5.723, 2.206], [1.272, 10.888, 7.258]]}}, "structure_relaxed_by_dft": {"cubic_cell_side_angstrom": 11.775, "positions_angstrom": {"Mo": [[5.482, 6.175, 9.653], [10.105, 6.084, 4.07], [7.611, 0.497, 6.77], [10.398, 2.937, 0.926], [1.111, 4.667, 4.275], [10.827, 5.003, 10.848], [6.296, 10.075, 5.69], [5.127, 1.68, 8.275], [7.931, 7.844, 5.087], [8.391, 4.407, 0.836], [4.535, 9.105, 10.053], [2.156, 1.651, 8.449], [0.445, 1.973, 6.144], [3.73, 10.758, 7.945], [5.439, 7.148, 5.086], [0.46, 1.972, 10.915], [6.226, 8.971, 3.23], [7.393, 6.613, 7.674], [4.954, 0.456, 5.963], [7.34, 1.216, 9.804], [2.068, 11.32, 10.475], [0.57, 7.8, 2.804], [7.825, 1.901, 0.98], [9.34, 2.132, 7.687], [7.311, 8.428, 9.702], [4.789, 11.162, 3.296], [11.38, 10.357, 10.64], [11.37, 8.959, 7.592], [3.368, 2.381, 10.863], [7.878, 5.437, 10.147], [11.259, 2.911, 3.424], [3.647, 4.999, 11.452], [3.046, 6.522, 9.15], [0.413, 6.853, 5.723], [8.697, 3.638, 3.494], [2.451, 8.034, 7.254], [6.069, 3.199, 10.977]], "W": [[3.471, 8.46, 2.857], [7.584, 10.829, 1.929], [9.408, 1.719, 5.185], [10.814, 10.194, 2.074], [4.041, 4.377, 4.416], [0.224, 6.258, 8.537], [4.41, 10.178, 0.811], [0.277, 0.662, 1.471], [8.985, 9.46, 11.665], [9.642, 0.294, 11.623], [1.653, 9.523, 0.674], [3.698, 7.519, 0.204], [7.748, 4.998, 5.615], [1.308, 3.542, 1.048], [11.562, 0.044, 4.259], [3.3, 2.689, 6.229], [1.275, 6.471, 11.525], [7.015, 1.028, 3.809], [2.832, 6.767, 4.876], [10.439, 8.942, 4.893], [6.125, 5.576, 0.425], [6.236, 10.754, 8.431], [9.598, 0.915, 2.617], [11.607, 3.358, 8.459], [10.76, 4.292, 5.984], [9.868, 6.887, 6.667], [5.333, 8.229, 7.597], [11.206, 0.696, 8.957], [10.357, 11.339, 6.639], [2.049, 10.725, 2.966], [4.392, 1.837, 3.696], [1.962, 4.805, 7.016], [11.162, 8.02, 0.275], [4.887, 6.182, 2.611], [7.507, 6.262, 2.927], [1.609, 4.252, 9.96], [6.394, 8.281, 0.666], [4.079, 3.931, 8.806], [9.435, 4.914, 8.234], [1.872, 2.078, 3.474], [3.807, 9.529, 5.291], [5.439, 1.097, 1.128], [1.223, 9.386, 5.176], [2.825, 0.751, 1.127], [2.399, 0.188, 5.443], [6.303, 3.614, 2.585], [9.146, 8.265, 2.546], [6.91, 3.666, 8.225], [4.579, 0.194, 10.4], [8.993, 10.829, 9.14], [4.787, 5.423, 6.854], [11.127, 5.576, 1.813], [6.837, 10.802, 11.178], [3.89, 3.451, 1.696], [8.653, 10.705, 4.387], [8.462, 9.294, 7.202], [1.37, 8.63, 9.755], [9.823, 7.626, 9.472], [8.756, 6.873, 0.323], [9.279, 2.876, 10.236], [6.289, 2.875, 5.691], [2.306, 5.795, 2.208], [1.222, 10.942, 7.667]]}}, "run_times": ["tight r²SCAN relaxation in our DFT code, 3 runs (100 atoms): 30 to 57 s each on 16 vCPUs (AMD EPYC, Intel Xeon).", "r²SCAN relaxations in our DFT code at a strain of each sign, 12 runs (100 atoms): 59 to 277 s each on 16 vCPUs (AMD EPYC, Intel Xeon)."]}